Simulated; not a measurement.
{"formula": "ZrNi2P2", "space_group": "P-3m1", "property": "Bader charges", "method": {"name": "r²SCAN, with Bader's analysis of the density", "program": "our DFT code", "known_error": "In our tests on over 100 crystals, our DFT code's and VASP's mean charges of an element differed by 0.01 e in the median, and by about 0.3 e at most, in perchlorates, where our DFT code's match a calculation with all the electrons."}, "notes": ["A Bader charge is not an oxidation state: in a salt it's usually smaller, and in an alloy it also counts how the atoms share the space.", "Our own script averages the atoms' charges, and gives any maximum of the density on a bond between two like atoms of a non-metal or metalloid to those atoms.", "Electrons between the atoms, as in an electride, count as an atom's unless the density has a maximum there."], "caution": "The crystal's structure or ground state is in some doubt; see the notes after the results.", "values": {"mean_charges_e": {"Zr": 1.73, "Ni": 0.11, "P": -0.98}, "mean_basin_volumes_Å3": {"Zr": 13.2, "Ni": 11.7, "P": 17.5}}, "structure": {"cell": {"a": 3.69, "c": 6.066}, "sites": [["Zr", "1a", 0, 0, 0], ["Ni", "2d", "1/3", "2/3", 0.3651], ["P", "2d", "1/3", "2/3", 0.7334]], "relaxed_in": "r²SCAN", "starting_structure": "a calculated one from the Alexandria database"}, "ground_state": {"method": "r²SCAN", "program": "our DFT code", "energy_above_hull_meV_per_atom": 9, "magnetic_order": "antiferromagnetic"}, "notes_on_the_results": {"notes": ["The remaining notes are on the crystal's structure and ground state.", "Only some starts reach its moments, and DFT often gives such a metal moments that the real one lacks, so this one's may not be real."]}, "run_times": {"this_property": ["Our DFT code, r²SCAN single point with Bader charges (10 atoms, 768 k-points, spin-polarised): 17 s on 16 vCPUs (AMD EPYC)."]}}